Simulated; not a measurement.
{"formula": "Ta4NbSe10", "space_group": "R3m", "property": "band gap", "method": {"name": "HSE06, without phonons or spin–orbit coupling", "program": "dft", "known_error": "In our tests HSE06 left no gap in two magnets that are measured to have one of about 1 eV or more."}, "notes": ["The calculation keeps the crystal's symmetry, so it could miss a gap that needs orbitals or charges to order, or atoms to pair.", "Spin–orbit coupling, which is left out, can open a gap in a partly filled 4d or 5d shell.", "An atomic sphere holds only a third to three quarters of a 4d or 5d ion's spin.", "The remaining notes are on the crystal's structure and ground state.", "r²SCAN+rVV10 can give a metal moments that are too large, or that the real one lacks, and can choose the wrong order."], "caution": "The crystal's structure or ground state is in some doubt; see the notes after the results.", "structure": {"cell": {"a": 3.458, "c": 97.292}, "sites": [["Ta", "3a", 0, 0, 0], ["Ta", "3a", 0, 0, 0.1999], ["Ta", "3a", 0, 0, 0.4], ["Ta", "3a", 0, 0, 0.6], ["Nb", "3a", 0, 0, 0.8], ["Se", "3a", 0, 0, 0.0496], ["Se", "3a", 0, 0, 0.0838], ["Se", "3a", 0, 0, 0.2495], ["Se", "3a", 0, 0, 0.2838], ["Se", "3a", 0, 0, 0.4495], ["Se", "3a", 0, 0, 0.4839], ["Se", "3a", 0, 0, 0.6496], ["Se", "3a", 0, 0, 0.6838], ["Se", "3a", 0, 0, 0.8495], ["Se", "3a", 0, 0, 0.8837]], "relaxed_in": "r²SCAN+rVV10", "starting_structure": "a guess, made by putting other elements into another crystal's structure, and relaxing or resizing it with learned potentials"}, "values": {"band_gap_eV": 0.0, "sizes_of_the_largest_moments_within_atomic_spheres_μB": {"Nb": 0.6, "Ta": 0.46}}, "ground_state": {"method": "r²SCAN+rVV10", "program": "dft", "energy_above_hull_meV_per_atom": 1, "band_gap_eV": 0.0, "band_gap_with_spin_orbit_eV": 0.0, "magnetic_order": "ferromagnetic", "kind_of_order_is_decided_in_this_method": false}, "notes_on_the_results": {"notes": ["It isn't counted as a half-metal in HSE06: the minority spin has a gap of 0.61 eV, but the Fermi level lies at or beyond its upper edge.", "The remaining notes are on the crystal's structure and ground state.", "The magnetic order is undecided, since the lowest states are too close to rank with confidence."]}, "run_times": {"this_property": ["HSE06 single point with band energies (15 atoms, 64 k-points, bands at 7 k-points, spin-polarised): 5.1 min on 16 vCPUs (AMD EPYC).", "HSE06 single point with band energies (15 atoms, 64 k-points, bands at 7 k-points, spin-polarised): 4.4 min on 32 vCPUs (AMD EPYC).", "PBEsol+U single point, 6 runs (15 atoms, 25 k-points, spin-polarised): 17 to 33 s each on 4 vCPUs (AMD EPYC), summing to 2.6 min.", "PBEsol+U search for the lowest filling of the orbitals (15 atoms, 25 k-points, spin-polarised, light settings): 2.2 min on 4 vCPUs (AMD EPYC).", "Together these used 4.0 vCPU-hours."]}}